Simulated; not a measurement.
{"material": "NbH₂ on GaN(0001)", "family": "contacts to nitride semiconductors", "design": {"semiconductor": "GaN", "face": "(0001)", "contact": "NbH2"}, "name": "NbH₂ on GaN(0001)", "semiconductor": "GaN", "semiconductor_face": "(0001)", "contact": "NbH2", "contact_structure": "relaxed from COD 9009022", "contact_space_group": "Fm-3m", "spin": "none, so any magnetic order is left out", "terminating_element": null, "segregated_element": null, "method": "Periodic cells of alternating semiconductor and contact, each with two interfaces and its own orientation of the contact, which takes the strain. The learned potential PET-MAD chose each cell's endings and arrangement. Our DFT code then relaxed all but the semiconductor's middle in r²SCAN (PAW, 480 eV). A barrier joins r²SCAN's Fermi level to the bulk's HSE06 band edges through the electrostatic potential in that middle, with spin–orbit coupling in the valence edge. It is the named face's, and the interface energy is the mean of that face's and the opposite one's. The interface energy is against the bulk semiconductor and the strained contact, whose strain energy is the learned potential's, at the chemical potentials given, which are in the middle of any range that is left free, and against the pure element for any added atoms. That with no reservoir has each cell at the potentials that favour it least, of those that the two crystals allow. A relaxation has settled once its forces are under 0.12 eV/Å and the next step promises under 0.03 eV, or once they are under 0.35 eV/Å and two steps have gained under 0.03 eV.", "check_against_measurements": {"summary": "This method failed its comparison with measurements on such contacts. Against published electron barriers of 13 contacts on GaN and AlN, it was 1.16 eV off (root mean square), though studies of n-type and p-type layers differ by more than that among themselves. Within one study, the difference between two contacts was 1.00 eV off, which is worse than the 0.42 eV of predicting none. AlGaN₂, BN, most compounds and interface energies are unchecked. That comparison came before the search was made to favour stoichiometric faces, and a rerun of most of its cases was still worse than predicting none. The calculated gaps of GaN and AlN are 3.15 and 5.61 eV, against a measured 3.43 (Liu et al., MRS Proceedings) and 6.02 (Physical Review B 82, 075208, 2010). So these values are this method's, and aren't known to be a real contact's.", "properties": {}}, "notes": ["on this polar face the barrier is rough, as the potential's slope in the semiconductor's middle is followed in a straight line to the face", "every interface is clean and at 0 K; the search lets the outer 3 to 4 Å of each crystal mix, which for a reactive metal can take up most or all of the contact, as that may be only 11 Å thick", "the search is short and can miss the lowest arrangement, and the barriers have no image lowering or band bending", "the k-mesh is shifted to leave out the zone's centre, so states at a band's very edge aren't sampled; a negative barrier means that the Fermi level lies in the band, and its size is rough", "VASP supplied the band edges' small steps from the k-mesh to the true extrema, and the spin–orbit shift", "in choosing the cells, any more or less N than a stoichiometric face has was priced at whichever end of the semiconductor's range of chemical potentials favours it least", "the search could add or remove outer atoms, so the element that meets the contact needn't be the one that usually ends this face"], "caution": "Some of these results are doubtful; see the notes after them.", "electron_barrier_eV": 1.14, "hole_barrier_eV": 2.01, "hse06_band_gap_eV": 3.15, "interface_energy_J_per_m2": -0.3, "interface_energy_with_no_reservoir_J_per_m2": 0.47, "values_are": "means over the cells", "cells_without_a_result": 0, "barrier_standard_error_eV": 0.27, "barrier_standard_error_is": "from the 0.27 eV by which such a contact's cells usually scatter", "chemical_potentials_against_the_elements_eV": {"Ga": -0.65, "N": -0.65, "Nb": -0.41, "H": -0.2}, "cells": [{"contact_face": "(111)", "contact_strains_percent": [-0.8, -0.8], "area_angstrom2": 26.4, "formula": "H27Ga24N27Nb15", "electron_barrier_eV": 1.14, "hole_barrier_eV": 2.01, "interface_energy_J_per_m2": -0.3, "rough_electron_barrier_at_the_opposite_face_eV": 1.53, "k_mesh": [6, 6, 1], "largest_force_eV_per_angstrom": 0.084, "relaxation_settled": true, "thickest_mixed_layer_angstrom": 0.0, "contact_atoms": 42, "contact_atoms_over_3.6_angstrom_from_the_semiconductors": 24, "structure_from_the_learned_potential": {"lattice_angstrom": [[0.0, 5.523, 0.0], [-4.783, -2.761, 0.0], [0.11, 1.871, 34.5]], "species": ["H", "H", "H", "H", "H", "H", "Nb", "Nb", "Nb", "H", "H", "H", "N", "N", "N", "Ga", "Ga", "Ga", "N", "N", "N", "Ga", "Ga", "Ga", "N", "N", "N", "Ga", "Ga", "Ga", "N", "N", "N", "Ga", "Ga", "Ga", "N", "N", "N", "Ga", "Ga", "Ga", "N", "N", "N", "Ga", "Ga", "Ga", "N", "N", "N", "Ga", "Ga", "Ga", "N", "N", "N", "Ga", "Ga", "Ga", "N", "N", "N", "Nb", "Nb", "Nb", "H", "H", "H", "H", "H", "H", "Nb", "Nb", "Nb", "H", "H", "H", "H", "H", "H", "Nb", "Nb", "Nb", "H", "H", "H", "H", "H", "H", "Nb", "Nb", "Nb"], "cartesian_positions_angstrom": [[-1.588, 2.755, -14.862], [-3.182, -0.006, -14.862], [-4.776, -2.768, -14.862], [-4.774, -0.92, -13.507], [-1.585, -0.92, -13.507], [-3.179, 1.841, -13.507], [-1.585, 2.763, -12.829], [-3.179, 0.002, -12.829], [-4.773, -2.76, -12.829], [-1.585, 0.922, -12.307], [-4.774, 0.922, -12.307], [-3.179, -1.839, -12.307], [-4.778, 2.761, -10.684], [-3.184, 0.0, -10.684], [-1.59, 2.761, -10.684], [-4.778, -0.921, -10.045], [-1.589, 4.602, -10.045], [-3.184, 1.84, -10.045], [-4.78, -0.919, -8.096], [-1.591, -0.919, -8.096], [-3.185, 1.842, -8.096], [-4.78, -2.76, -7.458], [-1.591, 2.763, -7.458], [-3.186, 0.002, -7.458], [-3.187, 0.001, -5.509], [0.001, 0.0, -5.509], [-1.593, 2.761, -5.509], [0.002, 1.842, -4.867], [-1.593, -0.92, -4.867], [-3.187, 1.842, -4.867], [0.0, 1.841, -2.917], [-1.594, -0.92, -2.917], [-3.188, 1.841, -2.917], [-3.188, 0.0, -2.277], [0.0, 0.0, -2.277], [-1.594, 2.761, -2.277], [-3.188, 0.0, -0.32], [0.0, 0.0, -0.32], [-1.594, 2.761, -0.32], [0.0, 1.841, 0.32], [-1.594, -0.92, 0.32], [-3.188, 1.841, 0.32], [0.0, 1.841, 2.277], [-1.594, -0.92, 2.277], [-3.188, 1.841, 2.277], [-3.188, 0.0, 2.917], [0.0, 0.0, 2.917], [-1.594, 2.761, 2.917], [-3.19, -0.0, 4.883], [-0.002, -0.002, 4.883], [-1.595, 2.76, 4.883], [-0.001, 1.84, 5.501], [-1.596, -0.921, 5.501], [-3.189, 1.841, 5.501], [-3.192, 1.84, 7.471], [-0.003, 1.84, 7.47], [-1.597, -0.921, 7.47], [-3.192, -0.001, 8.075], [-1.598, 2.76, 8.075], [-4.786, -2.762, 8.076], [-3.192, -0.007, 10.036], [-1.598, 2.754, 10.036], [-0.004, 5.515, 10.036], [-1.603, 0.917, 11.057], [-3.197, -1.842, 11.057], [-0.01, 3.679, 11.057], [-1.597, 4.599, 11.86], [-0.003, 1.837, 11.86], [-3.192, 1.837, 11.86], [-1.515, 0.926, 13.034], [-3.109, 3.687, 13.034], [-4.703, 0.926, 13.034], [-1.507, 4.61, 13.758], [-4.696, -0.913, 13.759], [-3.102, 1.848, 13.76], [-4.694, 2.768, 14.426], [-1.505, 2.768, 14.426], [-3.099, 0.006, 14.426], [-3.079, 1.854, 15.742], [-4.673, -0.907, 15.741], [-1.484, 4.616, 15.741], [-4.673, 2.777, 16.383], [-1.485, 2.777, 16.383], [-3.079, 0.015, 16.383], [-1.483, 0.935, 17.068], [-3.077, 3.696, 17.068], [-4.671, 0.935, 17.068], [-4.667, 2.783, 18.361], [-1.479, 2.783, 18.361], [-3.073, 0.022, 18.361], [-1.479, 0.944, 19.043], [-3.073, 3.705, 19.043], [-4.668, 0.944, 19.043]]}, "structure_relaxed_in_r2scan": {"lattice_angstrom": [[0.0, 5.523, 0.0], [-4.783, -2.761, 0.0], [0.101, 1.847, 34.628]], "species": ["H", "H", "H", "H", "H", "H", "Nb", "Nb", "Nb", "H", "H", "H", "N", "N", "N", "Ga", "Ga", "Ga", "N", "N", "N", "Ga", "Ga", "Ga", "N", "N", "N", "Ga", "Ga", "Ga", "N", "N", "N", "Ga", "Ga", "Ga", "N", "N", "N", "Ga", "Ga", "Ga", "N", "N", "N", "Ga", "Ga", "Ga", "N", "N", "N", "Ga", "Ga", "Ga", "N", "N", "N", "Ga", "Ga", "Ga", "N", "N", "N", "Nb", "Nb", "Nb", "H", "H", "H", "H", "H", "H", "Nb", "Nb", "Nb", "H", "H", "H", "H", "H", "H", "Nb", "Nb", "Nb", "H", "H", "H", "H", "H", "H", "Nb", "Nb", "Nb"], "cartesian_positions_angstrom": [[-1.592, 2.757, -14.911], [-3.186, -0.004, -14.911], [-4.78, -2.765, -14.911], [-4.781, -0.922, -13.565], [-1.593, -0.922, -13.565], [-3.187, 1.839, -13.565], [-1.592, 2.759, -12.848], [-3.186, -0.002, -12.848], [-4.781, -2.763, -12.848], [-1.591, 0.918, -12.334], [-4.779, 0.918, -12.334], [-3.185, -1.843, -12.334], [-4.781, 2.76, -10.698], [-3.186, -0.001, -10.698], [-1.592, 2.76, -10.698], [-4.781, -0.921, -10.058], [-1.592, 4.601, -10.058], [-3.187, 1.84, -10.058], [-4.781, -0.921, -8.093], [-1.593, -0.921, -8.093], [-3.187, 1.84, -8.093], [-4.782, -2.762, -7.462], [-1.593, 2.761, -7.462], [-3.187, -0.0, -7.462], [-3.188, -0.0, -5.504], [0.001, -0.0, -5.504], [-1.593, 2.761, -5.504], [0.001, 1.841, -4.873], [-1.594, -0.921, -4.873], [-3.188, 1.841, -4.873], [0.0, 1.841, -2.917], [-1.594, -0.92, -2.917], [-3.188, 1.841, -2.917], [-3.188, 0.0, -2.277], [0.0, 0.0, -2.277], [-1.594, 2.761, -2.277], [-3.188, 0.0, -0.32], [0.0, 0.0, -0.32], [-1.594, 2.761, -0.32], [0.0, 1.841, 0.32], [-1.594, -0.92, 0.32], [-3.188, 1.841, 0.32], [0.0, 1.841, 2.277], [-1.594, -0.92, 2.277], [-3.188, 1.841, 2.277], [-3.188, 0.0, 2.917], [0.0, 0.0, 2.917], [-1.594, 2.761, 2.917], [-3.187, 0.003, 4.868], [0.001, 0.002, 4.868], [-1.593, 2.764, 4.868], [0.002, 1.844, 5.504], [-1.593, -0.918, 5.504], [-3.187, 1.844, 5.504], [-3.186, 1.846, 7.455], [0.003, 1.846, 7.455], [-1.592, -0.916, 7.455], [-3.186, 0.005, 8.085], [-1.592, 2.766, 8.085], [-4.78, -2.756, 8.085], [-3.175, 0.009, 10.018], [-1.581, 2.77, 10.018], [0.013, 5.532, 10.018], [-1.582, 0.929, 11.107], [-3.177, -1.831, 11.107], [0.011, 3.691, 11.107], [-1.578, 4.612, 11.832], [0.016, 1.85, 11.832], [-3.172, 1.85, 11.832], [-1.528, 0.931, 13.092], [-3.122, 3.693, 13.092], [-4.716, 0.932, 13.092], [-1.512, 4.613, 13.816], [-4.7, -0.909, 13.816], [-3.106, 1.852, 13.816], [-4.699, 2.772, 14.496], [-1.511, 2.772, 14.496], [-3.105, 0.011, 14.496], [-3.087, 1.849, 15.779], [-4.681, -0.912, 15.779], [-1.492, 4.61, 15.779], [-4.682, 2.77, 16.477], [-1.494, 2.77, 16.477], [-3.088, 0.009, 16.477], [-1.492, 0.929, 17.105], [-3.086, 3.69, 17.106], [-4.68, 0.929, 17.106], [-4.681, 2.764, 18.425], [-1.492, 2.764, 18.425], [-3.087, 0.003, 18.425], [-1.492, 0.922, 19.058], [-3.086, 3.684, 19.058], [-4.68, 0.922, 19.058]]}}], "notes_on_the_results": {"notes": ["in cell 1 the two interfaces together hold much more N than the semiconductor's formula gives, as the search could add and remove atoms; a real contact with less N to draw on could have another barrier", "a negative interface energy may mean that the two crystals gain by reacting, or may come from where a free chemical potential was put in its range. The barrier is that of the arrangements found, and another search could give a different one", "the search could add or remove atoms at the chemical potentials given, as if from a reservoir, and the interface energy includes what that gained; had the two crystals been their only source, with pure elements left over, the same cells would give 0.47 J/m², or less if those elements reacted in turn"]}, "run_times": ["structure search with the learned potential PET-MAD, 2 runs (93 to 223 atoms): 598 to 1,215 s each on 16 vCPUs (AMD EPYC).", "r²SCAN relaxation in our DFT code (93 atoms): 338 s on 16 vCPUs (Intel Xeon).", "r²SCAN single point in our DFT code (93 atoms): 467 s on 16 vCPUs (Intel Xeon)."]}